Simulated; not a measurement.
{"material": "Cmcm CrB(010) on Im-3m Mo(100)", "family": "joints between two conductors", "design": {"substrate": "Mo", "film": "CrB", "fit": 1}, "method": "One abrupt interface between two stoichiometric slabs in vacuum, at 0 K, with the film strained to the substrate. Indices are on the axes of each space group's standard setting. Each crystal was relaxed beforehand in r²SCAN+rVV10 in VASP. The learned potential PET-MAD ranked its faces and endings, and with D3 chose the arrangement, and but for magnetic metals and some other magnets set the film's thinning and inner displacements and each slab's far face, which DFT holds as they are. r²SCAN+rVV10 in our DFT code (PAW, 480 eV, dipole correction) relaxed up to 6 Å on each side of the interface, and the same atoms of each slab alone, for up to three pairs of endings. The values are those of the pair with the highest work of separation less the cost of its two cuts, which is the potential's less what the bare slabs gain in DFT.", "check_against_measurements": {"summary": "The works were compared with published values for 30 pairs. The 6 pairs of solid elements, whose values rest on estimated surface energies, were 0.27 J/m² off (root mean square), but the 24 of a metal on a carbide, nitride or boride, mostly measured as liquid drops and then raised by 28% (the median by which the solid metals' calculated surface energies exceed their liquids' measured surface tensions), were 1.3 J/m² too high on average, and their differences hardly beat predicting none (1.15 against 1.26 J/m²). The work functions of 41 faces, nearly all of elements, were 0.31 eV off, and 0.11 eV too low on average. Works between other compounds, and the distance, are unchecked. About a fifth of the library was added after this comparison: most of its magnets, ordered alloys and semimetals, every crystal of over 24 atoms, and those with Pr, Nd or a noble gas.", "properties": {"work of separation": {"bar": "missed, with an error in a change of 1.18 J/m², against a bar of 0.45 and 1.44 for predicting no change", "least_change_taken_as_resolved": "1.45 J/m²"}, "contact potential": {"bar": "missed, with an error in a change of 0.41 eV, against a bar of 0.30 and 0.82 for predicting no change", "least_change_taken_as_resolved": "0.45 eV"}}}, "warnings": ["Nothing tests how far the two crystals would react in time, or whether this interface could be grown. Other faces, endings or oxygen contents can give very different values."], "substrate": {"formula": "Mo", "space_group": "Im-3m", "lattice_lengths_A": [3.149, 3.149, 3.149], "face": "(100)", "cells_in_the_ending": 1, "outer_planes_before_relaxing": "Mo, Mo at 1.6 Å", "bare_work_function_eV": 4.05}, "film": {"formula": "CrB", "space_group": "Cmcm", "lattice_lengths_A": [2.905, 7.79, 2.899], "face": "(010)", "cells_in_the_ending": 1, "outer_planes_before_relaxing": "B, Cr at 0.6 Å, Cr at 2.3 Å, B at 2.9 Å", "on_the_relaxed_bare_face": "each element's outermost atom lies at a depth of 0.0 Å for B and 0.5 Å for Cr", "note": "The lattice lengths are the unstrained crystal's, and the bare levels the strained film's.", "bare_work_function_eV": 5.01}, "fit": "5 cells of CrB(010) on 4 of Mo(100), with [201] along [001], in 39.7 Å² and 92 atoms; the film is strained by −2.8% and −3.0% in the plane and +1.6% along its normal", "values": {"work_of_separation_J_per_m2": 5.2, "shortest_distance_across_A": 2.14, "contact_potential_eV": 0.96}, "standard_errors": {"work_of_separation_J_per_m2": 0.08, "contact_potential_eV": 0.3, "shortest_distance_across_A": 0.12}, "definitions": {"work_of_separation_J_per_m2": "The energy to part the interface into two relaxed slabs, with the film still strained.", "shortest_distance_across_A": "The shortest distance between an atom of the substrate and one of the film.", "contact_potential_eV": "The film's work function less the substrate's, on the bare faces that join.", "standard_errors": "Rough allowances for tied endings, a field in a slab, charge in r²SCAN's bands or a semimetal's gap on the k-mesh. They aren't statistical, and leave out the method's own error."}, "search": ["the learned potential PET-MAD, with D3's dispersion, relaxed 32 placings of 2 pairs of endings, and has a work of separation of 5.40 J/m² for this one", "CrB ends, before relaxing and in one cell of its face, in B, Cr at 0.6 Å, Cr at 2.3 Å, B at 2.9 Å"], "other_endings": ["in the same DFT with CrB ending in Cr, B at 0.6 Å, B at 1.6 Å, Cr at 2.3 Å, which ranks 0.19 J/m² behind: contact potential +0.37 eV and work of separation 5.36 J/m², with a bare work function of 4.42 eV for CrB and Cr–Mo nearest across (its joined cell's furthest atom, of Mo, moved 0.50 Å)", "another pair of endings ties with the first, in this ranking or in the potential's alone, so its values could have come first"], "bonding": "shortest distance across 2.14 Å (B–Mo, the film's atom first); contacts within 1.17 times their covalent radii and 0.7 Å of both atoms' shortest: B–Mo 27.7 per nm² at 2.14–2.57 Å, Cr–Mo 10.1 per nm² at 2.50–2.64 Å", "structure": {"cell_A": [[6.298, 0.0, 0.0], [0.0, 6.298, 0.0], [0.0, 0.0, 38.4]], "symbols": "Mo Mo Mo Mo Mo Mo Mo Mo Mo Mo Mo Mo Mo Mo Mo Mo Mo Mo Mo Mo Mo Mo Mo Mo Mo Mo Mo Mo Mo Mo Mo Mo B Cr Cr B B Cr Cr B B Cr Cr B B Cr Cr B B Cr Cr B B Cr Cr B B Cr Cr B B Cr Cr B B Cr Cr B B Cr Cr B B Cr Cr B B Cr Cr B B Cr Cr B B Cr Cr B B Cr Cr B", "substrate_atoms": 32, "positions_from_the_learned_potential_A": [[1.58, 1.58, 7.64], [0.0, 0.0, 8.99], [1.58, 1.58, 10.65], [0.0, 0.0, 12.18], [1.57, 1.58, 13.78], [6.29, 0.0, 15.33], [1.58, 1.57, 16.88], [0.0, 6.29, 18.47], [1.58, 4.73, 7.64], [0.0, 3.15, 8.99], [1.58, 4.72, 10.65], [0.0, 3.15, 12.18], [1.57, 4.72, 13.78], [0.0, 3.15, 15.34], [1.57, 4.72, 16.93], [0.04, 3.09, 18.5], [4.73, 1.58, 7.64], [3.15, 0.0, 8.99], [4.73, 1.58, 10.65], [3.15, 0.0, 12.18], [4.72, 1.58, 13.79], [3.15, 0.0, 15.33], [4.72, 1.57, 16.92], [3.1, 0.02, 18.47], [4.73, 4.73, 7.64], [3.15, 3.15, 8.99], [4.73, 4.72, 10.65], [3.15, 3.15, 12.18], [4.72, 4.73, 13.78], [3.15, 3.15, 15.33], [4.72, 4.73, 16.88], [3.22, 3.23, 18.49], [2.14, 0.42, 30.76], [1.51, 4.83, 30.32], [5.91, 5.45, 28.64], [1.51, 4.83, 28.05], [0.88, 6.08, 26.99], [2.77, 5.46, 26.36], [0.87, 6.09, 24.73], [2.77, 5.46, 24.1], [2.14, 0.42, 23.07], [1.5, 4.83, 22.44], [6.01, 5.44, 20.81], [1.54, 4.77, 19.44], [5.92, 5.46, 30.76], [5.29, 3.57, 30.32], [3.4, 4.2, 28.64], [5.28, 3.57, 28.05], [4.66, 4.83, 26.99], [0.25, 4.2, 26.36], [4.66, 4.83, 24.73], [0.24, 4.19, 24.09], [5.9, 5.45, 23.07], [5.28, 3.56, 22.42], [3.31, 4.21, 20.82], [5.15, 3.65, 20.22], [3.4, 4.2, 30.76], [2.77, 2.31, 30.32], [0.88, 2.94, 28.64], [2.77, 2.31, 28.05], [2.14, 3.57, 26.99], [4.03, 2.94, 26.36], [2.14, 3.57, 24.73], [4.03, 2.93, 24.09], [3.4, 4.2, 23.07], [2.77, 2.31, 22.43], [0.88, 3.03, 20.84], [2.68, 2.2, 20.31], [0.88, 2.94, 30.76], [0.25, 1.05, 30.32], [4.66, 1.68, 28.64], [0.25, 1.05, 28.05], [5.91, 2.31, 26.99], [1.51, 1.68, 26.36], [5.91, 2.31, 24.73], [1.5, 1.67, 24.09], [0.87, 2.93, 23.07], [0.24, 1.05, 22.42], [4.64, 1.67, 20.52], [0.33, 1.18, 20.24], [4.66, 1.68, 30.76], [4.03, 6.09, 30.32], [2.14, 0.42, 28.64], [4.03, 6.08, 28.05], [3.4, 1.05, 26.99], [5.29, 0.42, 26.36], [3.4, 1.05, 24.73], [5.28, 0.42, 24.09], [4.65, 1.68, 23.05], [4.03, 6.09, 22.44], [2.12, 0.32, 20.8], [4.13, 6.02, 20.34]], "relaxed_positions_A": [[1.58, 1.58, 7.64], [0.0, 0.0, 8.99], [1.58, 1.58, 10.65], [0.0, 0.0, 12.18], [1.59, 1.56, 13.78], [6.31, -0.02, 15.32], [1.62, 1.55, 16.9], [0.11, 6.31, 18.44], [1.58, 4.73, 7.64], [0.0, 3.15, 8.99], [1.58, 4.72, 10.65], [0.0, 3.15, 12.18], [1.59, 4.71, 13.8], [0.02, 3.14, 15.32], [1.6, 4.68, 16.93], [0.02, 3.05, 18.48], [4.73, 1.58, 7.64], [3.15, 0.0, 8.99], [4.73, 1.58, 10.65], [3.15, 0.0, 12.18], [4.73, 1.56, 13.79], [3.17, -0.0, 15.32], [4.75, 1.54, 16.92], [3.16, -0.08, 18.45], [4.73, 4.73, 7.64], [3.15, 3.15, 8.99], [4.73, 4.72, 10.65], [3.15, 3.15, 12.18], [4.73, 4.71, 13.79], [3.17, 3.13, 15.32], [4.75, 4.7, 16.91], [3.24, 3.18, 18.46], [2.05, 0.49, 30.79], [1.42, 4.9, 30.35], [5.83, 5.53, 28.66], [1.42, 4.9, 28.07], [0.79, 6.16, 27.02], [2.68, 5.53, 26.38], [0.79, 6.16, 24.74], [2.68, 5.53, 24.1], [2.05, 0.49, 23.07], [1.42, 4.91, 22.41], [5.88, 5.52, 20.75], [1.55, 4.79, 19.49], [5.83, 5.53, 30.79], [5.2, 3.64, 30.35], [3.31, 4.27, 28.66], [5.2, 3.64, 28.07], [4.57, 4.9, 27.02], [0.16, 4.27, 26.38], [4.58, 4.9, 24.74], [0.16, 4.27, 24.09], [5.83, 5.53, 23.06], [5.2, 3.64, 22.4], [3.26, 4.27, 20.83], [5.08, 3.71, 20.15], [3.31, 4.27, 30.79], [2.68, 2.38, 30.35], [0.79, 3.01, 28.66], [2.68, 2.38, 28.07], [2.05, 3.64, 27.02], [3.94, 3.01, 26.38], [2.05, 3.64, 24.74], [3.95, 3.01, 24.09], [3.31, 4.27, 23.08], [2.69, 2.38, 22.44], [0.79, 3.08, 20.85], [2.61, 2.31, 20.34], [0.79, 3.01, 30.79], [0.17, 1.12, 30.35], [4.57, 1.75, 28.66], [0.16, 1.12, 28.07], [5.83, 2.38, 27.02], [1.42, 1.75, 26.38], [5.83, 2.38, 24.74], [1.42, 1.75, 24.09], [0.79, 3.01, 23.08], [0.16, 1.12, 22.4], [4.56, 1.75, 20.6], [0.23, 1.24, 20.21], [4.57, 1.75, 30.79], [3.94, 6.16, 30.35], [2.05, 0.49, 28.66], [3.94, 6.16, 28.07], [3.31, 1.12, 27.02], [5.2, 0.49, 26.38], [3.31, 1.12, 24.75], [5.2, 0.5, 24.09], [4.58, 1.76, 23.04], [3.94, 6.16, 22.46], [2.04, 0.43, 20.79], [3.99, 6.12, 20.42]], "largest_force_eV_per_A": 0.062}, "run_times": ["structure search with the learned potential PET-MAD and D3 (92 atoms): 208 s on 16 vCPUs (AMD EPYC).", "r²SCAN+rVV10 relaxation of a slab in our DFT code, 5 runs (32 to 92 atoms): 56 to 429 s each on 16 vCPUs (AMD EPYC).", "r²SCAN+rVV10 single point of a slab in our DFT code, 5 runs (32 to 92 atoms): 38 to 312 s each on 16 vCPUs (AMD EPYC, Intel Xeon)."]}